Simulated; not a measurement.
{"formula": "Hf2GaAl3", "space_group": "R-3m", "property": "relaxed structure and formation energy", "method": {"name": "r²SCAN", "program": "dft", "known_error": "On alloys and other crystals with few anions or none in our tests, it missed measured formation enthalpies by 0.05 eV per atom and volumes by 1.5% on average. Its competing phases and elements may have used any of our builds. Put on one zero, their energies agreed within 0.13 meV per atom in nine of ten, but about one magnetic run in fifty ended in another state."}, "notes": ["A learned potential took the relaxation's first steps, and DFT finished it. No distortion of lower symmetry was looked for, except any that an order of spins or orbitals brings, so the crystal may be unstable against one.", "The values with spin–orbit coupling rest on a further run, with no atom moved. All the others leave it out.", "The hull is built from a list of measured and predicted phases of these elements, in the same method. Most of those were relaxed by a learned potential and then loosely by DFT, which in a few left the potential's cell as it was.", "In our tests the cohesive energies of 22 transition metals missed by 0.4 eV per atom on average, and a compound carries its elements' errors in proportion.", "The states at the Fermi level are averaged over about 0.1 eV.", "The formation energy is relative to hcp Hf, α-Ga and fcc Al.", "Our list of phases has no other structure of this formula, so none was compared."], "structure": {"cell": {"a": 5.25, "c": 12.732}, "sites": [["Hf", "6c", 0, 0, 0.3763], ["Ga", "3a", 0, 0, 0], ["Al", "9d", 0.5, 0, 0.5]], "relaxed_in": "r²SCAN", "before_relaxation": {"source": "a calculated one from the Alexandria database", "space_group": "R-3m", "cell": {"a": 5.278, "c": 12.82}, "sites": [["Hf", "6c", 0, 0, 0.3767], ["Ga", "3a", 0, 0, 0], ["Al", "9d", 0.5, 0, 0.5]]}}, "values": {"formation_energy_eV_per_atom": -0.506, "energy_above_hull_meV_per_atom": 8, "cohesive_energy_eV_per_atom": 4.9, "band_gap_eV": 0.0, "states_at_fermi_level_per_eV_per_atom": 0.23, "unenhanced_sommerfeld_coefficient_mJ_per_K2_per_mol_of_atoms": 0.55, "density_g_per_cm3": 8.32, "volume_Å3_per_atom": 16.88, "magnetic_order": "none", "formation_energy_with_spin_orbit_eV_per_atom": -0.506, "band_gap_with_spin_orbit_eV": 0.0, "states_at_fermi_level_with_spin_orbit_per_eV_per_atom": 0.24, "dimensions_of_bonding": 3, "is_polar": false, "nearest_neighbours_Å": {"Ga–Al": 2.61, "Hf–Al": 3.06}, "neighbours": {"Hf": "9 Al (6 at 3.06 and 3 at 3.07 Å), 3 Ga at 3.08 Å and 4 Hf (1 at 3.15 and 3 at 3.22 Å)", "Ga": "6 Al at 2.61 Å and 6 Hf at 3.08 Å [icosahedron]", "Al": "2 Ga at 2.61 Å, 4 Al at 2.62 Å and 6 Hf (4 at 3.06 and 2 at 3.07 Å) [icosahedron]"}, "lowest_mixture_of_other_formulas": [{"formula": "HfAl2", "space_group": "P6_3/mmc", "share_of_atoms": 0.5, "formation_energy_eV_per_atom": -0.512, "structure_is_from": "the Materials Project"}, {"formula": "Hf2Ga2Al", "space_group": "Fdd2", "share_of_atoms": 0.278, "formation_energy_eV_per_atom": -0.566, "structure_is_from": "OQMD"}, {"formula": "HfGaAl2", "space_group": "I4/mmm", "share_of_atoms": 0.222, "formation_energy_eV_per_atom": -0.451, "structure_is_from": "Alexandria"}], "energy_above_that_mixture_meV_per_atom": 8}, "notes_on_the_results": {"notes": ["The relaxed crystal is itself among the listed phases, one from Alexandria.", "No lower state came from starting with parallel or opposed spins.", "It has no gap, as the valence and conduction bands overlap, by at least 0.52 eV.", "With spin–orbit coupling it has no gap, as the valence and conduction bands overlap by at least 0.46 eV. Without it there is none, as they overlap by at least 0.52 eV. The two overlaps come from different k-points, so a change in them needn't all be the coupling's."]}, "run_times": {"relaxation_and_ground_state": ["The learned potential PET-MAD, first guess at the structure, which DFT may not use (6 atoms): 8 s on 4 vCPUs (AMD EPYC).", "r²SCAN single point, 10 runs: from 7 s (6 atoms, 400 k-points, light settings) to 17 s (6 atoms, 1,024 k-points) on 4 vCPUs (AMD EPYC), summing to 2.0 min.", "r²SCAN single point, 2 runs (12 atoms, 200 k-points, spin-polarised, light settings): 8 to 10 s each on 16 vCPUs (AMD EPYC).", "r²SCAN relaxation (6 atoms, 7×7×7 k-mesh, 5 steps): 13 s on 4 vCPUs (AMD EPYC).", "r²SCAN single point with band energies, 3 runs (6 atoms, 432 k-points): from 11 s (bands at 45 k-points) to 16 s (bands at 247 k-points) on 4 vCPUs (AMD EPYC), summing to 39 s.", "r²SCAN single point with band energies (6 atoms, 432 k-points, bands at 783 k-points): 12 s on 16 vCPUs (AMD EPYC).", "r²SCAN single point with density of states (6 atoms, 6×6×6 k-mesh, 12×12×12 k-mesh for the density of states): 16 s on 4 vCPUs (AMD EPYC).", "r²SCAN+SOC single point with density of states (6 atoms, 6×6×6 k-mesh, 12×12×12 k-mesh for the density of states): 13 s on 16 vCPUs (AMD EPYC).", "r²SCAN+SOC single point with band energies (6 atoms, 6×6×6 k-mesh, bands at 11 k-points): 17 s on 4 vCPUs (AMD EPYC).", "Together these used 26 vCPU-minutes."]}}